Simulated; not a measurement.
{"property": "capture of carriers at a defect's level", "host": "wurtzite ZnO", "formula": "ZnO", "space_group": "P6_3mc", "defect": "N on a site of O next to N on a site of O", "symbol": "N_O–N_O", "level": "(+3/+2)", "method": "Every value is calculated by DFT, and not measured, in our plane-wave PAW DFT code. Each is under its method's name: the screened hybrid HSE06; DD-r²SCAN, which is r²SCAN with a share of 1/ε∞ = 0.229 of unscreened exact exchange; the middle-range hybrid HISS; or plain r²SCAN, whose gap is too narrow. The cell has 140 sites, on r²SCAN's lattice, with one mean-value k-point and smooth cutoffs centred on 510 eV (HSE06 and HISS) and 540 eV (DD-r²SCAN and r²SCAN). Each charge's start came from a search of many sites, shapes and spins in r²SCAN and HSE06, on an earlier build. HSE06 relaxed those starts. To find two states that a downhill path joins, one charge's structure is then given the other charge and relaxed. Each method relaxed both states at those spins, and followed each along the line through the minima, with closed shells kept unpolarised. Lower electronic states were searched for at both minima's structures, and not at the other points. The points take a looser SCF tolerance than the default, which moved a test's energy by under 0.2 meV. Where the carrier leaves its orbital on the defect, the difference of the two curves is extended as a straight line. Levels have Kumagai and Oba's correction (Phys. Rev. B 89, 195205), and count from that method's own band edges. The ions beyond the cell are added, as a second vibration that a point charge displaces, to the relaxation energies, Huang–Rhys factors, light, barriers and cross-sections. Cross-sections follow Alkauskas, Yan and Van de Walle (Phys. Rev. B 90, 075202), on each method's anharmonic curves. All take HSE06's electron–phonon coupling with the bands within 26 meV of the edge, uncorrected for the cell's charge, and a point charge's Sommerfeld factor at HSE06's harmonic mean mass. That analysis is by our own code. There is no spin–orbit coupling, dispersion term, vibrational entropy or narrowing of the gap by vibrations.", "lab_check": {"result": "This kind missed most of the marks that were set before it was compared with measurements. Only its levels passed. The figures are HSE06's, mostly for Si, Ge and GaN, and no gate oxide or silicon nitride was checked.", "levels": "Passed in HSE06 and DD-r²SCAN, and missed in the other two. 55 of 57 were found, and missed by 0.13 eV on average (10% of the gap), and by up to 0.67. DD-r²SCAN's missed by 0.13, HISS's by 0.18 and r²SCAN's by 0.28. Differences within a host missed by 0.14 eV, which is 90% of their mean size, though those over 0.2 eV had the right sign in 93% of pairs. The only three in oxides (Ga₂O₃ and ZnO) were all about 0.4 eV too shallow (34 to 71% of their depth). HSE06's gaps of GaN and AlN are 8% too narrow, and the other hybrids' 5 to 16% too wide. Oxides' gaps may be further off.", "relaxation_energies": "Missed. 20 were too large by 0.17 eV on average (53% of the measured mean), as an offset and not a factor, and the other hybrids' were larger still. In GaN about 0.07 eV of that comes from how the measured ones are defined. Changes within a host were good to 28%, and those over 0.1 eV had the right sign in 96% of pairs. Ten phonon energies were 37% too low, largely as they leave out the ions beyond the cell.", "light": "Missed. All 16 energies were too low, by 0.45 eV on average (17%; DD-r²SCAN's missed by 12% and HISS's by 11%) and by up to 1.3 in ZnO, though changes over 0.2 eV within a host all had the right sign. Ten widths in GaN were within 11% on average, but their order was unreliable.", "cross_sections": "Missed badly. 30 of 44 got a value. The 16 that release under three times their relaxation energy were off by a median factor of 10, and by up to 10⁵. The other 14 were off by a median factor of about 6,000, and by up to 10¹⁰ or more, nearly all too low, as were all 7 at attractive centres.", "barriers": "Missed. The cross-sections' own had a value for only 11, which missed by 0.02 eV on average, or as much as their size. Of the 16 classical barriers on the curves, 8 were under 0.1 eV, and the rest were 0.12 to 2.3 eV. So a high barrier or a small cross-section here doesn't show that the real capture is slow."}, "known_error": "A random sample, of 69 levels of 25 defects, was repeated in HSE06 in a cell about twice as large, at one k-point. In gaps over 2 eV the levels moved by 0.3% of the gap on average, the relaxation energies by 1.5% of their mean and the barriers by 5% of theirs. In narrower gaps those were 1.3%, 7% and 27%, the last mostly in a few cases. Cross-sections typically moved under twofold, but at worst by over 10⁵ (in Ge). By the later, fuller set of those repeats, about one in nine distances between the minima, and one in seven Huang–Rhys factors, moved by 10% or more. Searching 26 crossings in all coordinates changed their barriers by about 20% of their mean, and lowered 5 by over 0.1 eV. In a small cell, VASP's HSE06 repeated 172 sums of the two relaxation energies to 0.3% of their mean in the wider gaps, and to 0.5% in the narrower. In one more it ended in another electronic state, and was 55% higher. A barrier that rests on an extended curve is rough. Searching 61 defects again, with three times the random moves, found a lower state at 7 of their 183 stable charges (4%).", "definitions": "Q is the mass-weighted distance along the straight line from the higher charge's minimum (x = 0) to the lower's (x = 1). A charge's relaxation energy is its energy at the other's structure above its own minimum. Its phonon energy is from the cell's curvature along Q about that minimum, and its Huang–Rhys factor counts the phonons in its relaxation. A barrier on the curves is the least classical energy at which the two states meet, with the carrier at its band's edge. Tunnelling or a crossing off the line can make a real activation energy far lower, and a repulsive centre's field adds to it. Marcus's is (released − λ)²/4λ, for the mean relaxation energy λ, where the two are within twofold. A capture is inverted if it releases more than the final charge's relaxation energy. Light's energies are vertical ones, between the level and that band's edge. They're given where they lie in the gap and both charges keep the carrier on the defect, and don't show that it glows. A width is at half height, for a Gaussian. It takes one vibration along the line for all those in the cell, and so is narrower than they would give wherever soft and stiff ones both take part. A cross-section is for direct capture by many phonons alone, into one final structure, and is the coefficient over √(3kT/m), with the density-of-states mass. It leaves out capture through excited or hydrogen-like states, other vibrations, Auger capture and light, so a real one can be far larger. The carrier is taken to be in its band, though many oxides trap holes by themselves. A host's atom between the sites, with an empty site beside it, has sometimes just swung aside by about 1 Å, with its bonds whole. A small v is a vacancy.", "notes_with_values_in_HSE06_unless_they_name_another_method": ["Some of these results are doubtful; see the notes after them."], "band_gap_eV": {"HSE06": 2.54, "DD-r²SCAN": 3.35, "HISS": 3.46, "r²SCAN": 1.26}, "level_above_valence_band_eV": {"HSE06": 1.63, "DD-r²SCAN": 2.18, "HISS": 2.2, "r²SCAN": 0.7}, "distance_between_the_minima_u½Å": {"HSE06": 4.64, "DD-r²SCAN": 4.9, "HISS": 4.72, "r²SCAN": 4.73}, "longest_move_of_an_atom_Å": {"HSE06": 0.3, "DD-r²SCAN": 0.31, "HISS": 0.31, "r²SCAN": 0.29}, "part_of_each_relaxation_energy_from_ions_beyond_the_cell_eV": 0.21, "states": [{"charge": 3, "net_spin_μB": 1, "structure_in_HSE06": "One N lies between the sites, with 1 N at 1.17 Å and 2 Zn at 2.05 to 2.48 Å. One N lies on a 4-fold site of O, with 1 N at 1.17 Å and 4 Zn at 2.23 to 2.62 Å. A 4-fold site of O is empty, 1.94 Å from the N and 3.10 Å from the N. Those two atoms are 1.17 Å apart.", "relaxation_energy_eV": {"HSE06": 1.27, "DD-r²SCAN": 1.34, "HISS": 1.43, "r²SCAN": 1.04}, "phonon_energy_meV": {"HSE06": 20, "DD-r²SCAN": 20, "HISS": 21, "r²SCAN": 18}, "Huang_Rhys_factor": {"HSE06": 56.0, "DD-r²SCAN": 61.0, "HISS": 61.0, "r²SCAN": 50.0}}, {"charge": 2, "net_spin_μB": 0, "structure_in_HSE06": "One N lies between the sites, with 1 N at 1.26 Å and 2 Zn at 1.94 to 2.11 Å. One N lies on a 4-fold site of O, with 1 N at 1.26 Å and 4 Zn at 2.10 to 2.52 Å. A 4-fold site of O is empty, 1.75 Å from the N and 3.01 Å from the N. Those two atoms are 1.26 Å apart.", "relaxation_is_a_rough_one_from_an_extended_curve_in": "r²SCAN", "relaxation_energy_eV": {"HSE06": 1.2, "DD-r²SCAN": 1.29, "HISS": 1.47, "r²SCAN": 1.09}, "phonon_energy_meV": {"HSE06": 23, "DD-r²SCAN": 23, "HISS": 25, "r²SCAN": 22}, "Huang_Rhys_factor": {"HSE06": 45.0, "DD-r²SCAN": 50.0, "HISS": 54.0, "r²SCAN": 43.0}}], "electron_capture": {"reaction": "N_O–N_O(+3) + e⁻ → N_O–N_O(+2)", "centre": "attractive", "energy_released_eV": {"HSE06": 0.91, "DD-r²SCAN": 1.17, "HISS": 1.26, "r²SCAN": 0.55}, "barrier_rests_on_an_extended_curve_in": "HSE06, DD-r²SCAN and r²SCAN", "barrier_on_the_curves_eV": {"HSE06": 0.03, "DD-r²SCAN": 0.01, "HISS": 0.01, "r²SCAN": 0.07}, "Marcus's_barrier_eV": {"HSE06": 0.02, "DD-r²SCAN": 0.0, "HISS": 0.01, "r²SCAN": 0.06}, "absorbed_light_that_frees_the_carrier_eV": {"HSE06": 2.18, "DD-r²SCAN": 2.51, "HISS": 2.68}, "doubts_on_the_cross_section": "With the coupling at N_O–N_O(+3) instead, HSE06 gives 1.3e-15 cm², though that coupling may be another orbital's.", "direct_multiphonon_cross_section_at_300_K_cm²": {"HSE06": 4.1e-14, "DD-r²SCAN": 1.1e-13, "HISS": 1e-13, "r²SCAN": 9e-15}, "its_range_among_the_hybrids_in_decades": 0.4, "in_HSE06": {"coupling_eV_per_u½Å": 0.016, "coupling_taken_at": "N_O–N_O(+2)", "Sommerfeld_factor_at_300_K": 27.0, "coefficient_at_300_K_cm³_per_s": 9.6e-07, "cross_section_cm²": {"150 K": 5.7e-14, "450 K": 3.1e-14}, "its_activation_energy_near_300_K_eV": -0.02}}, "hole_capture": {"reaction": "N_O–N_O(+2) + h⁺ → N_O–N_O(+3)", "centre": "repulsive", "energy_released_eV": {"HSE06": 1.63, "DD-r²SCAN": 2.18, "HISS": 2.2, "r²SCAN": 0.7}, "barrier_on_the_curves_eV": {"HSE06": 0.03, "r²SCAN": 0.03}, "Marcus's_barrier_eV": {"HSE06": 0.03, "DD-r²SCAN": 0.14, "HISS": 0.1, "r²SCAN": 0.03}, "emitted_light_eV": {"HSE06": 0.36, "DD-r²SCAN": 0.84, "HISS": 0.78}, "its_width_at_0_K_eV": {"DD-r²SCAN": 0.44, "HISS": 0.46}, "doubts_on_the_cross_section": "In HSE06 and r²SCAN the curves cross close to the minimum at which the coupling was taken, where a coupling that is linear in the move vanishes, so the cross-section may be off tenfold or more, mostly by being too small. A point charge overstates the repulsion of so heavy or weakly screened a carrier.", "direct_multiphonon_cross_section_at_300_K_cm²": {"HSE06": 1.6e-22, "DD-r²SCAN": 8.3e-24, "HISS": 1.9e-23, "r²SCAN": 2.2e-22}, "its_range_among_the_hybrids_in_decades": 1.3, "in_HSE06": {"coupling_eV_per_u½Å": 0.008, "coupling_taken_at": "N_O–N_O(+2)", "Sommerfeld_factor_at_300_K": 7.1e-06, "coefficient_at_300_K_cm³_per_s": 1.5e-15, "cross_section_cm²": {"150 K": 2.5e-24, "450 K": 1.1e-21}, "its_activation_energy_near_300_K_eV": 0.14}}, "agreement_between_methods": {"the_level_lies": {"in the gap's upper half": "HSE06, DD-r²SCAN, HISS and r²SCAN"}, "the_lower_barrier_on_the_curves_is": {"neither, within 0.05 eV or both too high": "HSE06 and r²SCAN", "the electron's": "DD-r²SCAN and HISS"}, "the_electron's_capture_is": {"not inverted": "HSE06, DD-r²SCAN, HISS and r²SCAN"}, "the_hole's_capture_is": {"inverted": "HSE06, DD-r²SCAN and HISS", "not inverted": "r²SCAN"}, "range_of_λ_among_the_hybrids_as_percent_of_its_mean": 16}, "atoms_in_HSE06": {"orbital_that_takes_the_carrier": "By Löwdin's projections at x = 0.5 and one k-point, which can make like atoms differ, it has 38% on N2 (mostly p) and 33% on N1 (mostly p), and 1% on the half of the atoms that is furthest from the defect.", "bonds_and_near_distances_that_change_most_Å_from_+3_to_+2": ["Zn3–N1 2.481 → 2.113", "Zn4–N2 2.351 → 2.148", "Zn7–N2 2.443 → 2.247", "Zn2–N2 2.235 → 2.098", "Zn1–N1 2.054 → 1.936", "N1–N2 1.172 → 1.257"], "columns": "atom | place at x = 0, in Å from the defect's middle | move to x = 1, in Å | moments at x = 0 and 1, in μB | Bader charges likewise", "nearest_atoms": ["N1 | 0.04 0.12 -0.23 | 0.00 -0.04 0.19 | 0.35 0.00 | -0.33 -0.54", "N2 | -0.07 0.91 -1.10 | 0.02 -0.02 0.10 | 0.38 0.00 | -0.39 -0.66", "Zn1 | 0.06 -1.71 -1.17 | 0.01 0.07 0.23 | 0.06 0.00 | 1.25 1.22", "Zn2 | -1.91 2.05 -0.54 | 0.16 -0.03 -0.01 | 0.03 0.00 | 1.30 1.29", "Zn3 | 0.02 1.23 1.99 | -0.01 -0.18 -0.15 | 0.04 0.00 | 1.29 1.26", "Zn4 | 0.03 0.82 -3.44 | 0.00 -0.06 0.30 | 0.04 0.00 | 1.29 1.27", "Zn5 | -1.96 -2.19 2.09 | 0.00 0.01 -0.01 | 0.00 0.00 | 1.26 1.26", "Zn6 | 2.03 -2.19 2.09 | 0.00 0.01 -0.01 | 0.00 0.00 | 1.26 1.26", "Zn7 | 2.02 2.04 -0.52 | -0.16 -0.05 -0.02 | 0.01 0.00 | 1.29 1.30"]}, "curves_in_HSE06": {"columns": "x | Q in u½Å | the cell's energy in eV above its own minimum, of N_O–N_O(+3) | of N_O–N_O(+2). Brackets mark a point that the curve leaves out, as one charge's electrons are changing their state there or before it, and a dash one that wasn't obtained.", "points": ["-2.15 | -9.99 | 2.777 | –", "-1.17 | -5.41 | 1.181 | (1.861)", "-0.76 | -3.53 | 0.599 | (1.625)", "-0.37 | -1.70 | 0.139 | (1.352)", "0.00 | 0.00 | 0.000 | (0.988)", "0.25 | 1.16 | 0.065 | 0.656", "0.50 | 2.32 | 0.261 | 0.314", "0.75 | 3.48 | 0.590 | 0.082", "1.00 | 4.64 | 1.056 | 0.000", "1.33 | 6.16 | 1.890 | 0.163", "1.62 | 7.53 | 2.860 | 0.628", "1.91 | 8.84 | (3.765) | 1.435", "2.18 | 10.10 | – | 2.647"]}, "host_crystal": {"primitive_cell_Å": ["3.2354 0.0000 0.0000", "-1.6177 2.8020 0.0000", "0.0000 0.0000 5.2115"], "supercell_matrix": [[2, 4, -1], [1, -3, -1], [-4, -3, -1]], "nearest_image_Å": 12.4, "means_over_directions_in_r²SCAN": {"optical_permittivity": 4.36, "static_permittivity": 9.08, "mean_longitudinal_optical_phonon_meV": 70}, "masses_of_one_band_and_valley_in_HSE06": {"electron": {"density_of_states": 0.25, "harmonic_mean": 0.25}, "hole": {"density_of_states": 1.7, "harmonic_mean": 0.7}}}, "notes_on_the_results": {"notes_with_values_in_HSE06_unless_they_name_another_method": ["In N_O–N_O(+3), N has left its site.", "The search for starts, in HSE06 or r²SCAN, met a state well under its own lowest N_O–N_O(+3), at this charge or another, in which the host had rearranged further or another defect had formed. That state wasn't taken as a start.", "This N_O–N_O(+2) lies 0.82 eV above the lowest that was found at that charge, and so is metastable. The level between the two charges' lowest states is at 0.81 eV from the valence band's edge.", "In N_O–N_O(+2), N has left its site.", "At its own structure N_O–N_O(+2) has a lower electronic state than the one whose values are given: by 0.10 eV in HSE06 (net spin 0 μB), 0.24 eV in DD-r²SCAN (net spin 2 μB), 0.12 eV in HISS (net spin 0 μB) and 0.13 eV in r²SCAN (net spin 0 μB).", "At the other charge's structure N_O–N_O(+2) has a lower electronic state than the one whose values are given: by 0.35 eV in HSE06 (net spin 2 μB), 0.44 eV in DD-r²SCAN (net spin 2 μB) and 0.36 eV in HISS (net spin 2 μB).", "In HSE06, DD-r²SCAN and r²SCAN the curves leave out one or more points at or between the minima, from where the energy or slope breaks from their trend, so barriers beyond that are less sure."]}, "run_times": ["HSE06 relaxation and search for lower electronic states in our DFT code, 4 runs (140 atoms): 24 to 124 s each on one H100.", "HSE06 in our DFT code: both charges' relaxations, the points of both curves, and the searches for lower electronic states (140 atoms): 305 s on one H100.", "HSE06 relaxation of the perfect supercell, and band edges in the primitive cell, in our DFT code (140 atoms): 13 s on one H200.", "HSE06 electron–phonon couplings with the band edges in our DFT code (140 atoms): 112 s on one H100.", "DD-r²SCAN in our DFT code: both charges' relaxations, the points of both curves, and the searches for lower electronic states (140 atoms): 286 s on one H100.", "DD-r²SCAN relaxation of the perfect supercell, and band edges in the primitive cell, in our DFT code (140 atoms): 17 s on one H200.", "HISS in our DFT code: both charges' relaxations, the points of both curves, and the searches for lower electronic states (140 atoms): 419 s on one H100.", "HISS relaxation of the perfect supercell, and band edges in the primitive cell, in our DFT code (140 atoms): 26 s on one H200.", "r²SCAN in our DFT code: both charges' relaxations, the points of both curves, and the searches for lower electronic states (140 atoms): 1,714 s on 32 vCPUs (AMD EPYC 9755).", "r²SCAN relaxation of the perfect supercell, and band edges in the primitive cell, in our DFT code (140 atoms): 12 s on 32 vCPUs (AMD EPYC)."]}